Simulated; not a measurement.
{"formula": "SrIn2As2", "space_group": "P6_3/mmc", "property": "effective masses", "method": {"name": "r²SCAN+rVV10 without spin–orbit coupling or phonons, as the bare bands' conductivity masses, averaged over each edge's carriers at 300 K", "program": "The DFT code and BoltzTraP2 26.3.1", "known_error": "Our tests don't cover masses that fail their checks, or that are from a gap under 0.1 eV."}, "notes": ["Carrier masses, by BoltzTraP2 on the DFT code's bands in r²SCAN+rVV10 without spin–orbit coupling, whose gap is 0.10 eV. They are averaged over the carriers in all of a band edge's valleys at 300 K, with one relaxation time. The figures in these notes are only a guide, and aren't given as values."], "caution": "Some of these results are doubtful; see the notes after them.", "values": {"electron_mass_mₑ": null, "hole_mass_mₑ": null}, "structure": {"cell": {"a": 4.229, "c": 18.13}, "sites": [["Sr", "2a", 0, 0, 0], ["In", "4f", "1/3", "2/3", 0.1733], ["As", "4f", "1/3", "2/3", 0.6087]], "relaxed_in": "r²SCAN+rVV10", "starting_structure": "a calculated one from the Materials Project"}, "ground_state": {"method": "r²SCAN+rVV10", "program": "dft", "energy_above_hull_meV_per_atom": 0, "magnetic_order": "none"}, "notes_on_the_results": {"notes": ["Electrons, whose edge lies at Γ: 0.084 mₑ in the ab plane and 0.020 along c, with a harmonic mean of 0.041. Their density-of-states mass, with all bands and valleys, is 0.045 mₑ. At the edge's own wavevector, the next band lies 1.06 eV higher. Among the states within 0.1 eV of the edge, that vertical distance falls to about 0.94 eV.", "Holes, whose edge lies at Γ: 0.52 mₑ in the ab plane and 0.032 along c, with a harmonic mean of 0.084. Their density-of-states mass, with all bands and valleys, is 0.19 mₑ. At the edge's own wavevector, the next band lies 1.05 eV lower. Among the states within 0.1 eV of the edge, that vertical distance falls to about 0.96 eV.", "With a gap under 0.1 eV the masses are unsure, since a slight error in the levels could close it, or change a light mass greatly.", "The remaining notes are on the crystal's structure and ground state.", "Learned potentials relaxed some other structures of this formula and put them higher, and DFT didn't calculate them, so one may still be lower.", "In r²SCAN+rVV10, a gap as narrow as this crystal's is often half the real one, or less."]}, "run_times": {"this_property": ["r²SCAN+rVV10 single point with band energies (10 atoms, 243 k-points, bands at 28 k-points): 19 s on 4 vCPUs (AMD EPYC).", "r²SCAN+rVV10 single point with band energies, 5 runs (10 atoms, 243 k-points): from 8 s (bands at 50 k-points) to 21 s (bands at 320 k-points) on 16 vCPUs (AMD EPYC), summing to 57 s.", "BoltzTraP2, band interpolation and Boltzmann transport (10 atoms, 2 bands, 134 irreducible k-points): 15 s on 4 vCPUs (AMD EPYC).", "Together these used 17 vCPU-minutes."]}}